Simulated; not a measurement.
{"formula": "MgPtO3", "space_group": "Cmcm", "property": "effective masses", "method": {"name": "r²SCAN without spin–orbit coupling or phonons, as the bare bands' conductivity masses, averaged over each edge's carriers at 300 K", "program": "The DFT code and BoltzTraP2 26.3.1", "known_error": "We have no test on the edges of a gap that may lie between d levels, whose masses depend strongly on the functional."}, "notes": ["A carrier's mass is the harmonic mean over directions.", "The distance to the next band is the least at one k-point, among the states within 0.1 eV of the edge.", "Spin–orbit coupling on its heavy atoms can change the masses markedly.", "Coordinates of k are in the reciprocal axes of the conventional cell.", "The remaining notes are on the crystal's structure and ground state.", "In our tests on compounds of Rh, Ir, Pd, Pt or Au with oxygen or a halogen, the gap in r²SCAN was typically 30 to 50% narrower than HSE06's, which may itself be too wide."], "caution": "Some of these results are doubtful; see the notes after them.", "values": {"electron_mass_mₑ": 1.1, "electron_masses_by_direction_mₑ": {"along a": 0.53, "along b": 1.6, "along c": 10}, "electron_density_of_states_mass_mₑ": 4.3, "effective_density_of_conduction_states_at_300_K_per_cm3": 2.3e+20, "conduction_bottom_at": "near k = (0.28, 1, 0.09)", "distance_to_the_next_conduction_band_eV": 0.0, "hole_mass_mₑ": 2.6, "hole_masses_by_direction_mₑ": {"along c": 1.7, "along a": 1.9, "along b": 16}, "hole_density_of_states_mass_mₑ": 5.3, "effective_density_of_valence_states_at_300_K_per_cm3": 3.1e+20, "valence_top_at": "near k = (0.48, 0, 0)", "distance_to_the_next_valence_band_eV": 0.02}, "structure": {"cell": {"a": 3.026, "b": 9.502, "c": 7.05}, "sites": [["Mg", "4c", 0, 0.2593, 0.25], ["Pt", "4a", 0, 0, 0], ["O", "4c", 0, 0.901, 0.25], ["O", "8f", 0, 0.3626, 0.5524]], "relaxed_in": "r²SCAN", "starting_structure": "a guess, made by putting other elements into another crystal's structure, and relaxing or resizing it with learned potentials"}, "ground_state": {"method": "r²SCAN", "program": "dft", "energy_above_hull_meV_per_atom": 80, "magnetic_order": "none"}, "notes_on_the_results": {"notes": ["The gap of these bands, 2.00 eV, is well under HSE06's with spin–orbit coupling, 3.36, so their edges may be other states than the real ones, or have other shapes.", "The remaining notes are on the crystal's structure and ground state.", "Another structure of this formula, one from OQMD in space group R3c, lies 59 meV per atom below the crystal."]}, "run_times": {"this_property": ["r²SCAN single point with band energies, 2 runs (10 atoms, 96 k-points): 7 s (bands at 2 k-points) and 12 s (bands at 114 k-points) on 4 vCPUs (AMD EPYC).", "r²SCAN single point with band energies, 4 runs (10 atoms, 96 k-points): from 5 s to 8 s (both of those: bands at 320 k-points) on 16 vCPUs (AMD EPYC), summing to 27 s.", "BoltzTraP2, band interpolation and Boltzmann transport (10 atoms, 6 bands, 611 irreducible k-points): 21 s on 4 vCPUs (Intel Xeon).", "Together these used 9.9 vCPU-minutes."]}}